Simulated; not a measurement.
{"property": "hyperfine couplings of a paramagnetic defect, as ESR and ENDOR would see them", "host": "rutile TiO₂", "formula": "TiO2", "defect": "Al on a site of Ti next to F on a site of O", "symbol": "Al_Ti–F_O", "charge": 1, "spin_S": "1/2", "method": "Every coupling is calculated by DFT, and not measured, in the plane-wave PAW program VASP 6.6.1 (a patched build), with the tensors as in Szász, Hornos, Marsman and Gali (Phys. Rev. B 88, 075202). Each is under its method's name: the screened hybrid HSE06; DD-PBE0, an unscreened hybrid with a share of 1/ε∞ = 0.143 of exact exchange (with ε∞ from r²SCAN in our DFT code); the meta-GGA r²SCAN; or the GGA PBEsol. With less exact exchange a trapped carrier tends to spread further. The cell has 144 sites, on r²SCAN's lattice from our DFT code, with the Γ point alone, a cutoff of 400 eV and the PAW files Al_GW, F, O and Ti_sv. The starting structure and the spin came from an earlier search over sites, shapes and spins, in r²SCAN and HSE06 in our DFT code. HSE06 relaxed it at that spin, aiming at forces under 0.05 eV/Å. Each method was then made self-consistent at that one structure and spin, from HSE06's orbitals. The contact term includes VASP's perturbative term for the core's polarisation at F, O and Ti, which VASP finds with a GGA's potential in every method. It leaves out the frozen core's polarisation at Al. The calculation is scalar-relativistic, with no spin–orbit coupling, and so has no g shift and no orbital term. It has no vibrations either. Nuclear spins, moments and abundances are from EasySpin's table, after Stone (IAEA INDC(NDS)-0658 and 0650).", "lab_check": "For nuclei other than transition-metal guests' own, the method passed its check against 73 measured couplings of 45 centres: HSE06's median error in a coupling's size was 7%, with 65 within 30%. DD-PBE0's was 7%, r²SCAN's 10% and PBEsol's 19%. HSE06's median error in 16 measured quadrupole couplings' sizes was 8%, and 58 of 71 centres had the point group of their source's model. Signs weren't checked, and many of the measured values were read from abstracts or from others' tables. Another 8 measured centres have no finished calculation.", "known_error": "In tests in HSE06 on a few centres, the largest coupling of the atom with the most spin changed by up to 7% in a cell twice as large (5 centres, in SiC, AlN, Si₃N₄ and HfO₂), by up to 3% with a higher cutoff and finer grids (9 centres), and by under 1% when relaxed further (10). In the first two of those tests, weaker couplings changed by up to 11% and 6%. All of those were at the Γ point. For five more centres in smaller cells of InGaZnO₄, In₂O₃ and ZnO, three of them at a mean-value point, the higher cutoff and finer grids changed none by over 4%. In narrower gaps the spin reaches further, and the errors are larger: for Se⁺ in Si, in PBEsol, 512 sites on a mesh changed the nearest Si's coupling by about 20%, and a weaker one by over a factor of two. Each PAW file was tested on a few small radicals or free ions, against all-electron X2C in PySCF in the same functional, with the coupling's operator by our own code. Each isotope below has VASP's error in a for the worst test with s-like spin, and for the worst with pure p or d spin, whose a comes from polarisation alone, where there was such a test. Those errors are percentages of the all-electron HSE06 value, and a positive one lies on the side away from zero. With p or d spin, much of r²SCAN's and PBEsol's difference from HSE06 in a is this error in the core's treatment, so b and the atoms' spins compare the functionals more fairly. The field gradients weren't tested in that way. Quadrupole couplings of B, Zn, Ga, Ge and In may be somewhat off. Searching 61 defects again, with three times the random moves, found a lower state at 7 of their 183 stable charges (4%).", "definitions": "Couplings are for H = S·A·I, with the state's whole spin S, and include the sign of the isotope's magnetic moment. The isotropic part a is the contact term. The axial part b is half of the dipolar principal value of largest size, so an axial tensor has a + 2b along its axis and a − b across it. At g = 2, 28.0 MHz splits a line by 1 mT. Vzz is the electric field gradient's principal value of largest size, and η is |Vxx − Vyy|/|Vzz|. In the methods other than HSE06, b and Vzz are from the principal values whose axes lie nearest to HSE06's. An atom's spin is the net spin, in electrons, of all the space that is nearer to it than to any other atom, so a vacancy's is shared among its neighbours. The parts by angular momentum are those within its PAW sphere, which misses much of a diffuse orbital and can take in some of a neighbour's. Places are in Å from the defect's middle. They and the axes are in the Cartesian frame of the primitive cell below. A small v is a vacancy.", "notes": ["The quadrupole coupling of Al may be somewhat too small, through its PAW file."], "structure_in_HSE06": {"in_words": "One Al lies on a 6-fold site of Ti, with 5 O at 1.85 to 1.94 Å and 1 F at 1.92 Å. One F lies on a 3-fold site of O, with 1 Al at 1.92 Å, 2 Ti at 2.16 to 2.21 Å and 8 O at 2.48 to 2.78 Å. Those two atoms are 1.92 Å apart.", "atoms_as_element_x_y_z_spin": ["Al 0.47 -0.47 -0.69 -0.01", "F -0.47 0.47 0.69 0.00", "O 1.28 -1.28 0.76 0.00", "O 1.29 -1.30 -2.16 0.00", "O 1.75 0.97 -0.70 0.02", "O -0.97 -1.74 -0.72 0.03", "O -0.49 0.49 -2.08 0.88", "Ti 0.49 -0.51 2.36 0.00", "Ti -2.03 2.03 0.76 0.00"]}, "spin_on_all_atoms_by_element": {"HSE06": {"Al": -0.01, "F": 0.0, "O": 1.05, "Ti": -0.04}, "DD-PBE0": {"Al": -0.01, "F": 0.0, "O": 1.06, "Ti": -0.05}, "r²SCAN": {"Al": -0.01, "F": 0.0, "O": 1.07, "Ti": -0.06}, "PBEsol": {"Al": 0.0, "F": 0.0, "O": 1.08, "Ti": -0.08}}, "isotopes": {"²⁷Al": {"I": "5/2", "γ/2π_MHz/T": 11.103, "Q_barn": 0.1466, "natural_abundance_percent": 100.0, "tests_on_radicals": {"with s-like spin": {"all_electron_a_in_HSE06_MHz": 640, "VASP's_error_percent": {"HSE06": -1, "r²SCAN": -5, "PBEsol": 0}}, "with pure p spin": {"all_electron_a_in_HSE06_MHz": -118, "VASP's_error_percent": {"HSE06": 4, "r²SCAN": 11, "PBEsol": -4}}, "VASP's_error_in_b_in_HSE06_percent": 0}}, "¹⁹F": {"I": "1/2", "γ/2π_MHz/T": 40.078, "natural_abundance_percent": 100.0, "tests_on_radicals": {"with s-like spin": {"all_electron_a_in_HSE06_MHz": 999, "VASP's_error_percent": {"HSE06": -1, "r²SCAN": 7, "PBEsol": 0}}, "with pure p spin": {"all_electron_a_in_HSE06_MHz": 153, "VASP's_error_percent": {"HSE06": 32, "r²SCAN": 205, "PBEsol": 59}}, "VASP's_error_in_b_in_HSE06_percent": 1}}, "¹⁷O": {"I": "5/2", "γ/2π_MHz/T": -5.774, "Q_barn": -0.0256, "natural_abundance_percent": 0.038, "tests_on_radicals": {"with s-like spin": {"all_electron_a_in_HSE06_MHz": -275, "VASP's_error_percent": {"HSE06": 3, "r²SCAN": 15, "PBEsol": 6}}, "with pure p spin": {"all_electron_a_in_HSE06_MHz": -58.8, "VASP's_error_percent": {"HSE06": 5, "r²SCAN": 69, "PBEsol": 19}}, "VASP's_error_in_b_in_HSE06_percent": 2}}, "⁴⁷Ti": {"I": "5/2", "γ/2π_MHz/T": -2.404, "Q_barn": 0.302, "natural_abundance_percent": 7.44, "tests_on_radicals": {"with pure d spin": {"all_electron_a_in_HSE06_MHz": 54.8, "VASP's_error_percent": {"HSE06": 21, "r²SCAN": -7}}, "with s-like spin": {"all_electron_a_in_HSE06_MHz": -40.1, "VASP's_error_percent": {"HSE06": -18, "r²SCAN": 28, "PBEsol": -20}}, "VASP's_error_in_b_in_HSE06_percent": 6}}}, "about_the_shells": "No symmetry was imposed on the runs. The approximate point group has those of the crystal's operations that keep the nearby atoms within 0.07 Å (0.2 Å in a flexible network, if its bonds match), and the main spins and their couplings within 15%, in HSE06 or on a mesh if one was run. Spins and tensors are averaged over it, since the supercell and its k-point often have less symmetry than the defect. Where they split like nuclei by more than that, the group found is too low. A shell is the nuclei of one element that lie about as far from the defect's middle and whose principal values match within about 5% of the largest, by symmetry or by chance. Its values are their mean, and its place, neighbours and axis are those of one of them. Only the defect's own atoms, those with the most spin and the most strongly coupled are given, and none that lies nearly as close to the defect's image in the next cell. The values are for one frozen structure, whose spin can be gathered on fewer atoms than ESR finds. A real centre that hops or tunnels between like distortions shows their average, and one on another of the host's sites may differ.", "approximate_point_group": "C1", "shells": [{"nucleus": "²⁷Al", "count": 1, "role": "the defect's own", "place_Å": "0.47 -0.47 -0.69", "from_the_nearest_atom_with_the_most_spin_Å": 1.94, "neighbours": "5 O at 1.85 to 1.94 Å and 1 F at 1.92 Å", "spin_on_each_atom": {"HSE06": -0.006, "DD-PBE0": -0.006, "r²SCAN": -0.007, "PBEsol": -0.004}, "spin_in_its_sphere_in_HSE06": {"s": -0.002, "p": -0.004, "d": -0.001}, "isotropic_a_MHz": {"HSE06": -19.8, "DD-PBE0": -18.9, "r²SCAN": -19.6, "PBEsol": -16.1}, "axial_b_MHz": {"HSE06": 1.1, "DD-PBE0": 1.04, "r²SCAN": 0.91, "PBEsol": 0.69}, "principal_values_in_HSE06_MHz": [-20.9, -20.9, -17.6], "axis_of_b_in_HSE06": "0.42 -0.41 0.81", "quadrupole_coupling_eQVzz/h_MHz": {"HSE06": 3.76, "DD-PBE0": 3.68, "r²SCAN": 3.56, "PBEsol": 3.69}, "η_in_HSE06": 0.97}, {"nucleus": "¹⁹F", "count": 1, "role": "the defect's own", "place_Å": "-0.47 0.47 0.69", "from_the_nearest_atom_with_the_most_spin_Å": 2.78, "neighbours": "1 Al at 1.92 Å and 2 Ti at 2.16 to 2.21 Å", "spin_on_each_atom": {"HSE06": -0.001, "DD-PBE0": -0.001, "r²SCAN": -0.001, "PBEsol": 0.0}, "spin_in_its_sphere_in_HSE06": {"p": -0.001}, "isotropic_a_MHz": {"HSE06": -8.04, "DD-PBE0": -7.74, "r²SCAN": -8.94, "PBEsol": -6.53}, "core's_part_of_a_in_HSE06_MHz": 0.76, "axial_b_MHz": {"HSE06": 1.68, "DD-PBE0": 1.36, "r²SCAN": 0.81, "PBEsol": -0.23}, "principal_values_in_HSE06_MHz": [-10.1, -9.35, -4.69], "axis_of_b_in_HSE06": "0.07 -0.06 1.00"}, {"nucleus": "¹⁷O", "count": 1, "role": "the one with the most spin in HSE06", "place_Å": "-0.49 0.49 -2.08", "neighbours": "1 Al at 1.94 Å and 2 Ti at 2.16 to 2.17 Å", "spin_on_each_atom": {"HSE06": 0.884, "DD-PBE0": 0.819, "r²SCAN": 0.796, "PBEsol": 0.562}, "spin_in_its_sphere_in_HSE06": {"s": 0.013, "p": 0.706}, "isotropic_a_MHz": {"HSE06": -53.0, "DD-PBE0": -42.3, "r²SCAN": -98.6, "PBEsol": -22.5}, "core's_part_of_a_in_HSE06_MHz": 112, "axial_b_MHz": {"HSE06": -131, "DD-PBE0": -122, "r²SCAN": -119, "PBEsol": -81.4}, "principal_values_in_HSE06_MHz": [-315, 78.4, 77.2], "axis_of_b_in_HSE06": "0.70 0.72 0.00", "quadrupole_coupling_eQVzz/h_MHz": {"HSE06": -14.2, "DD-PBE0": -13.0, "r²SCAN": -12.5, "PBEsol": -7.42}, "η_in_HSE06": 0.12}, {"nucleus": "¹⁷O", "count": 1, "place_Å": "-0.97 -1.74 -0.72", "from_the_nearest_atom_with_the_most_spin_Å": 2.66, "neighbours": "2 Ti at 1.87 to 2.03 Å and 1 Al at 1.93 Å", "spin_on_each_atom": {"HSE06": 0.029, "DD-PBE0": 0.037, "r²SCAN": 0.039, "PBEsol": 0.041}, "spin_in_its_sphere_in_HSE06": {"s": 0.001, "p": 0.026}, "isotropic_a_MHz": {"HSE06": -6.31, "DD-PBE0": -5.17, "r²SCAN": -7.5, "PBEsol": -2.8}, "core's_part_of_a_in_HSE06_MHz": 4.28, "axial_b_MHz": {"HSE06": -5.27, "DD-PBE0": -6.44, "r²SCAN": -6.71, "PBEsol": -6.61}, "principal_values_in_HSE06_MHz": [-16.8, -1.18, -0.91], "axis_of_b_in_HSE06": "-0.14 0.86 -0.49", "quadrupole_coupling_eQVzz/h_MHz": {"HSE06": -2.04, "DD-PBE0": -1.9, "r²SCAN": -1.75, "PBEsol": -1.55}, "η_in_HSE06": 0.85}, {"nucleus": "¹⁷O", "count": 1, "place_Å": "1.75 0.97 -0.70", "from_the_nearest_atom_with_the_most_spin_Å": 2.67, "neighbours": "2 Ti at 1.90 to 1.99 Å and 1 Al at 1.92 Å", "spin_on_each_atom": {"HSE06": 0.023, "DD-PBE0": 0.03, "r²SCAN": 0.032, "PBEsol": 0.034}, "spin_in_its_sphere_in_HSE06": {"s": 0.001, "p": 0.021}, "isotropic_a_MHz": {"HSE06": -6.0, "DD-PBE0": -5.0, "r²SCAN": -6.85, "PBEsol": -2.69}, "core's_part_of_a_in_HSE06_MHz": 3.42, "axial_b_MHz": {"HSE06": -4.34, "DD-PBE0": -5.3, "r²SCAN": -5.59, "PBEsol": -5.53}, "principal_values_in_HSE06_MHz": [-14.7, -1.73, -1.58], "axis_of_b_in_HSE06": "0.86 -0.10 0.50", "quadrupole_coupling_eQVzz/h_MHz": {"HSE06": 1.98, "DD-PBE0": 1.71, "r²SCAN": 1.59, "PBEsol": 1.16}, "η_in_HSE06": 0.98}, {"nucleus": "¹⁷O", "count": 2, "place_Å": "-1.00 -1.77 -3.63", "from_the_nearest_atom_with_the_most_spin_Å": 2.79, "neighbours": "3 Ti at 1.90 to 2.01 Å", "spin_on_each_atom": {"HSE06": 0.02, "DD-PBE0": 0.025, "r²SCAN": 0.027, "PBEsol": 0.031}, "spin_in_its_sphere_in_HSE06": {"s": 0.001, "p": 0.018}, "isotropic_a_MHz": {"HSE06": -4.72, "DD-PBE0": -4.13, "r²SCAN": -5.75, "PBEsol": -3.06}, "core's_part_of_a_in_HSE06_MHz": 3.01, "axial_b_MHz": {"HSE06": -3.76, "DD-PBE0": -4.48, "r²SCAN": -4.71, "PBEsol": -4.97}, "principal_values_in_HSE06_MHz": [-12.2, -1.08, -0.83], "axis_of_b_in_HSE06": "-0.16 0.86 0.48", "quadrupole_coupling_eQVzz/h_MHz": {"HSE06": 1.71, "DD-PBE0": 1.44, "r²SCAN": 1.32, "PBEsol": 0.87}, "η_in_HSE06": 0.89}, {"nucleus": "¹⁷O", "count": 2, "place_Å": "-1.02 2.79 -0.70", "from_the_nearest_atom_with_the_most_spin_Å": 2.74, "neighbours": "3 Ti at 1.93 to 1.98 Å", "spin_on_each_atom": {"HSE06": 0.017, "DD-PBE0": 0.023, "r²SCAN": 0.024, "PBEsol": 0.03}, "spin_in_its_sphere_in_HSE06": {"s": 0.001, "p": 0.015}, "isotropic_a_MHz": {"HSE06": -3.12, "DD-PBE0": -2.85, "r²SCAN": -4.17, "PBEsol": -2.05}, "core's_part_of_a_in_HSE06_MHz": 2.55, "axial_b_MHz": {"HSE06": -3.25, "DD-PBE0": -4.13, "r²SCAN": -4.32, "PBEsol": -4.92}, "principal_values_in_HSE06_MHz": [-9.62, 0.16, 0.1], "axis_of_b_in_HSE06": "-0.42 0.80 0.43", "quadrupole_coupling_eQVzz/h_MHz": {"HSE06": 1.64, "DD-PBE0": 1.37, "r²SCAN": 1.25, "PBEsol": 0.92}, "η_in_HSE06": 0.84}, {"nucleus": "⁴⁷Ti", "count": 1, "place_Å": "-2.03 1.99 -2.17", "from_the_nearest_atom_with_the_most_spin_Å": 2.16, "neighbours": "6 O at 1.86 to 2.16 Å", "spin_on_each_atom": {"HSE06": -0.019, "DD-PBE0": -0.02, "r²SCAN": -0.022, "PBEsol": -0.019}, "spin_in_its_sphere_in_HSE06": {"s": -0.001, "p": -0.003, "d": -0.017}, "isotropic_a_MHz": {"HSE06": 2.89, "DD-PBE0": 2.53, "r²SCAN": 3.95, "PBEsol": 1.94}, "core's_part_of_a_in_HSE06_MHz": -0.92, "axial_b_MHz": {"HSE06": -0.15, "DD-PBE0": -0.17, "r²SCAN": -0.21, "PBEsol": -0.16}, "principal_values_in_HSE06_MHz": [3.16, 2.92, 2.58], "axis_of_b_in_HSE06": "0.00 0.00 1.00", "quadrupole_coupling_eQVzz/h_MHz": {"HSE06": -20.7, "DD-PBE0": -18.9, "r²SCAN": -18.6, "PBEsol": -13.7}, "η_in_HSE06": 0.74}], "agreement_between_methods": {"about": "Each is against HSE06. The overlap is 1 − Σ|s − s′|/Σ(|s| + |s′|) over all atoms, and is 1 where their spins are the same. The counts and the mean are over the shells above that have a principal value of 5 MHz or more in HSE06, and the mean is of the changes' sizes, in the principal value whose axis lies nearest to that of HSE06's largest.", "DD-PBE0": {"overlap_of_the_atoms'_spins": 0.93, "shells_with_the_same_sign_of_a": "7 of 7", "same_strongest_shell": true, "mean_change_in_the_largest_principal_value_percent": 7}, "r²SCAN": {"overlap_of_the_atoms'_spins": 0.91, "shells_with_the_same_sign_of_a": "7 of 7", "same_strongest_shell": true, "mean_change_in_the_largest_principal_value_percent": 18}, "PBEsol": {"overlap_of_the_atoms'_spins": 0.69, "shells_with_the_same_sign_of_a": "7 of 7", "same_strongest_shell": true, "mean_change_in_the_largest_principal_value_percent": 15}}, "host_crystal": {"space_group": "P4_2/mnm", "primitive_cell_Å": ["0.0000 0.0000 2.9532", "4.5962 0.0000 0.0000", "0.0000 4.5962 0.0000"], "supercell_matrix": [[3, 0, 2], [-3, 2, 0], [-3, 0, 2]], "nearest_image_Å": 12.8}, "run_times": ["a rough start in PBEsol or PBEsol+U, an HSE06 relaxation, and the couplings in HSE06 and then in the three other methods, in VASP (144 atoms): 3,728 s on 16 vCPUs (Intel Xeon)."]}